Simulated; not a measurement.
{"series": "A molecule breaks one of a surface atom's bonds (the etchant: HF; the proton's relay: HF; the surface: β-Si₃N₄(0001) with 6.0 F and 6.0 NH per nm²; the site: 1; the atom's end groups at first: F; the kind of bond: one to the solid; the earlier steps' gas: HF)", "what_changes": "the number of earlier steps on that atom, and where an atom has unlike bonds the one that breaks", "about": "These values are gathered from the members' own records, and the series may have further members that aren't given here. A pair of members is compared in the methods that have both. The methods disagree on it if two put it in opposite orders, each by more than any stated margin, and it's otherwise too close to tell if one is within that margin. Signs are counted likewise. A percentage is null where the mean size is within the margin. Agreement between methods doesn't show that they're right.", "quantities": [{"quantity": "the barrier from the lowest earlier minimum on the surface to the saddle, in eV"}, {"quantity": "the largest rise on the whole way from the reactants to the products, any desorption included, in eV"}, {"quantity": "the saddle's energy from the gas, in eV"}, {"quantity": "the adsorption energy, in eV", "methods_and_checks": ["Plane-wave PAW DFT on slabs in VASP 6.6.1, with no zero-point terms. A learned potential proposed the structures, r²SCAN+rVV10 converged them, and any other method is a single point on those. Where 17 saddles from the same search were set against experiments, mostly for small molecules on silicon and metals, r²SCAN+rVV10's energy from the gas was off by 0.38 eV on average (70% of their mean size), and too low in 16. Against seven measured activation energies of eliminations from silanes, halodisilanes and germanes in the gas, r²SCAN+rVV10 with zero-point terms was off by 0.18 eV on average (8%), and missed our mark on the changes between like reactions (0.28 eV off, or about 100% of their mean size). On those molecules ωB97M-V (7%) and CCSD(T) (5%) met our marks. The highest step of one atom's removal didn't predict the measured activation energies of eight whole etches of Si and SiO₂, and missed our mark. Three of those, all by halogens or their atoms, had a stage for which no path to a stable product was found, and the other five were off by 0.8 eV on average (about 80%). These checks, and any counts of repeated searches, are from calculations in our DFT code, another code. The quickest 26 of 28 steps that were searched afresh in both codes had the same sort of outcome, though in one a search found only a part of the path. Their r²SCAN+rVV10 barriers and other energies differed by a mean 0.018 eV (under 2%), and by at most 0.05 eV but for two reaction energies (0.13 and 0.28 eV), whose searches probably found different products. The other 2 weren't compared. RPBE has no dispersion term, so can put a state that dispersion binds, as it does a large adsorbed molecule, far too high. The methods' agreement is therefore also counted without it. A value “on a cluster” is a hybrid's on the slab, corrected to the named method on a cluster that is cut from it, and so isn't independent of that hybrid's."], "agreement": {"margin": 0.03, "all methods but CCSD(T) on a cluster and RPBE and ωB97M-V on a cluster": {"on_each_pair's_order": {"agree": 5, "disagree": 0, "too_close_to_tell": 1}}, "all methods": {"on_each_pair's_order": {"agree": 5, "disagree": 0, "too_close_to_tell": 1}}, "HSE06-D3(BJ) against r²SCAN+rVV10": {"on_each_pair's_order": {"agree": 5, "disagree": 0, "too_close_to_tell": 1}, "mean_difference": 0.152, "mean_absolute_difference_as_percent_of_the_mean_size": 16.6}, "rev-vdW-DF2 against r²SCAN+rVV10": {"on_each_pair's_order": {"agree": 5, "disagree": 0, "too_close_to_tell": 1}, "mean_difference": 0.127, "mean_absolute_difference_as_percent_of_the_mean_size": 13.9}, "RPBE against r²SCAN+rVV10": {"on_each_pair's_order": {"agree": 5, "disagree": 0, "too_close_to_tell": 1}, "mean_difference": 0.625, "mean_absolute_difference_as_percent_of_the_mean_size": 67.9}, "ωB97M-V on a cluster against r²SCAN+rVV10": {"on_each_pair's_order": {"agree": 5, "disagree": 0, "too_close_to_tell": 1}, "mean_difference": 0.168, "mean_absolute_difference_as_percent_of_the_mean_size": 18.2}, "CCSD(T) on a cluster against r²SCAN+rVV10": {"on_each_pair's_order": {"agree": 2, "disagree": 0, "too_close_to_tell": 1}, "mean_difference": 0.203, "mean_absolute_difference_as_percent_of_the_mean_size": 24.5}}}, {"quantity": "the reaction energy, in eV", "methods_and_checks": ["Plane-wave PAW DFT on slabs in VASP 6.6.1, with no zero-point terms. A learned potential proposed the structures, r²SCAN+rVV10 converged them, and any other method is a single point on those. Where 17 saddles from the same search were set against experiments, mostly for small molecules on silicon and metals, r²SCAN+rVV10's energy from the gas was off by 0.38 eV on average (70% of their mean size), and too low in 16. Against seven measured activation energies of eliminations from silanes, halodisilanes and germanes in the gas, r²SCAN+rVV10 with zero-point terms was off by 0.18 eV on average (8%), and missed our mark on the changes between like reactions (0.28 eV off, or about 100% of their mean size). On those molecules ωB97M-V (7%) and CCSD(T) (5%) met our marks. The highest step of one atom's removal didn't predict the measured activation energies of eight whole etches of Si and SiO₂, and missed our mark. Three of those, all by halogens or their atoms, had a stage for which no path to a stable product was found, and the other five were off by 0.8 eV on average (about 80%). These checks, and any counts of repeated searches, are from calculations in our DFT code, another code. The quickest 26 of 28 steps that were searched afresh in both codes had the same sort of outcome, though in one a search found only a part of the path. Their r²SCAN+rVV10 barriers and other energies differed by a mean 0.018 eV (under 2%), and by at most 0.05 eV but for two reaction energies (0.13 and 0.28 eV), whose searches probably found different products. The other 2 weren't compared. RPBE has no dispersion term, so can put a state that dispersion binds, as it does a large adsorbed molecule, far too high. The methods' agreement is therefore also counted without it. A value “on a cluster” is a hybrid's on the slab, corrected to the named method on a cluster that is cut from it, and so isn't independent of that hybrid's."], "agreement": {"margin": 0.03, "all methods but RPBE and CCSD(T) on a cluster and ωB97M-V on a cluster": {"on_each_pair's_order": {"agree": 6, "disagree": 0}}, "all methods": {"on_each_pair's_order": {"agree": 6, "disagree": 0}}, "HSE06-D3(BJ) against r²SCAN+rVV10": {"on_each_pair's_order": {"agree": 6, "disagree": 0}, "mean_difference": 0.165, "mean_absolute_difference_as_percent_of_the_mean_size": 22.2}, "rev-vdW-DF2 against r²SCAN+rVV10": {"on_each_pair's_order": {"agree": 6, "disagree": 0}, "mean_difference": 0.115, "mean_absolute_difference_as_percent_of_the_mean_size": 16.8}, "RPBE against r²SCAN+rVV10": {"on_each_pair's_order": {"agree": 6, "disagree": 0}, "mean_difference": 0.16, "mean_absolute_difference_as_percent_of_the_mean_size": 60.6}, "CCSD(T) on a cluster against r²SCAN+rVV10": {"on_each_pair's_order": {"agree": 1, "disagree": 0}, "mean_difference": 0.085, "mean_absolute_difference_as_percent_of_the_mean_size": 25.3}, "ωB97M-V on a cluster against r²SCAN+rVV10": {"on_each_pair's_order": {"agree": 1, "disagree": 0}, "mean_difference": 0.08, "mean_absolute_difference_as_percent_of_the_mean_size": 17.6}}}]}